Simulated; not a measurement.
{"formula": "BaRhSiN", "space_group": "P4/nmm", "property": "electric field gradients and quadrupole couplings", "method": {"name": "r²SCAN", "program": "dft", "known_error": "In our tests on 74 crystals, 83 quadrupole couplings of various elements lay typically 10% from the measured ones, and within 25% four times in five, though small ones can be far off."}, "notes": ["The gradients are for atoms at rest. Vzz is the tensor's principal value of largest size. A coupling is the size of eQVzz/h, for the isotope's tabulated quadrupole moment Q (Stone, IAEA, INDC(NDS)-0833, 2021)."], "caution": "Some of these results are doubtful; see the notes after them.", "structure": {"origin_choice": 2, "cell": {"a": 4.125, "c": 8.666}, "sites": [["Ba", "2c", 0.25, 0.25, 0.3445], ["Rh", "2a", 0.75, 0.25, 0], ["Si", "2c", 0.25, 0.25, 0.8632], ["N", "2c", 0.25, 0.25, 0.6682]], "relaxed_in": "r²SCAN", "starting_structure": "a guess, made by putting other elements into another crystal's structure, and relaxing or resizing it with learned potentials"}, "values": {"sites": {"Ba": {"Vzz_1e21_V_per_m2": 2.21, "asymmetry": 0.0, "isotope": "137Ba", "quadrupole_coupling_size_MHz": 12.6, "highest_NQR_line_MHz": 6.29}, "Rh": {"Vzz_1e21_V_per_m2": 9.64, "asymmetry": 0.0}, "Si": {"Vzz_1e21_V_per_m2": -5.12, "asymmetry": 0.0}, "N": {"Vzz_1e21_V_per_m2": 0.11, "asymmetry": 0.0, "Vzz_axis": "along c (towards a neighbouring Si)", "isotope": "14N", "quadrupole_coupling_size_MHz": 0.054, "highest_NQR_line_MHz": 0.041}}}, "ground_state": {"method": "r²SCAN", "program": "dft", "energy_above_hull_meV_per_atom": 0, "magnetic_order": "none"}, "notes_on_the_results": {"notes": ["At N, a coarser mesh of k-points changes the gradient by 10%.", "By Löwdin's projections, N's p orbital along the axis of Vzz holds 1.40 electrons, and the two across it 1.44 each on average. These counts move charge from anions to cations, so they compare only between sites with like neighbours, and to about 0.03 electron. In our tests an imbalance of under 0.2 electron followed the gradient poorly.", "At Ba, Rh and Si, a coarser mesh of k-points may change the gradient by up to a quarter, or by 0.04 × 10²¹ V/m² where it is small.", "The remaining notes are on the crystal's structure and ground state.", "The ground state's bands, in r²SCAN, touch or overlap only slightly, and that functional can close a real gap."]}, "run_times": {"this_property": ["r²SCAN single point with electric field gradients (8 atoms, 2,700 k-points): 11 s on 16 vCPUs (AMD EPYC).", "r²SCAN single point with electric field gradients (8 atoms, 1,210 k-points): 19 s on 4 vCPUs (AMD EPYC).", "r²SCAN single point (8 atoms, 576 k-points): 14 s on 4 vCPUs (AMD EPYC).", "Together these used 5.1 vCPU-minutes."]}}